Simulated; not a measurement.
{"formula": "MgAl2S4", "space_group": "R-3m", "property": "point defect", "of": {"defect": "interstitial Al"}, "method": {"name": "r²SCAN+rVV10 supercell at one k-point, searched from several starting structures in PBEsol, corrected for its size, and set against HSE06's band edges", "program": "VASP 6.6.1, with our DFT code for the band edges and the permittivity, and pydefect 0.10.1 for the correction"}, "notes": ["Charges from +3 to +1 were calculated, in a supercell of 49 atoms whose images lie 9.8 Å apart. There, at one mean-value k-point, away from Γ, VASP relaxed eight defect structures with PBEsol, and then, with r²SCAN+rVV10, the best at each charge that the defect held. A relaxation stops, often at its first step in the second functional, once it is predicted to gain under 4 meV more in the first or 8 meV in the second, and that gain is counted. One that runs out of steps may have up to 50 meV left. The size correction (after Kumagai and Oba) uses a static permittivity of 5.8 to 8.6 by axis.", "The remaining notes are on the crystal's structure and ground state.", "The gap in r²SCAN+rVV10 is typically 20 to 30% too narrow, by our tests."], "caution": "Some of these results are doubtful; see the notes after them.", "structure": {"cell": {"a": 3.685, "c": 36.643}, "sites": [["Mg", "3a", 0, 0, 0], ["Al", "6c", 0, 0, 0.2369], ["S", "6c", 0, 0, 0.1224], ["S", "6c", 0, 0, 0.2957]], "relaxed_in": "r²SCAN+rVV10", "starting_structure": "a calculated one from the Materials Project"}, "values": {"host_band_gap_eV": 2.98, "stable_charges": [3, 2, 1, 0], "further_charges_may_be_stable": true, "transition_levels": [{"charges": "+3/+2", "above_valence_band_eV": 0.98, "below_conduction_band_eV": 2.0}, {"charges": "+2/+1", "above_valence_band_eV": 1.13, "below_conduction_band_eV": 1.85}, {"charges": "+1/0", "above_valence_band_eV": null, "below_conduction_band_eV": null}], "formation_energy_with_fermi_level_at_valence_band_top_eV": {"+3": -2.39, "+2": -1.41, "+1": -0.27, "0": null}, "formation_energy_with_fermi_level_in_mid_gap_eV": 1.22, "growth_for_these_energies": {"favours_the_defect": "most", "chemical_potentials_from_elements_at_0_K_eV": {"Al": 0.0}, "in_equilibrium_with": ["the phases into which the crystal would decompose, in its place", "elemental Al"]}, "opposite_growth": {"chemical_potentials_from_elements_at_0_K_eV": {"Al": -3.13}, "in_equilibrium_with": ["the phases into which the crystal would decompose, in its place", "solid Al₂S₃ from the Materials Project", "solid MgS from the Materials Project", "solid MgS₂ (structure by analogy)"], "adds_to_formation_energy_eV": 3.13}, "unpaired_electrons": {"+3": 0, "+2": 1, "+1": 0}, "capture_of_a_carrier": {"charge_before": 2, "captures": "electron", "zero_phonon_line_eV": 1.85, "relaxation_energy_eV": 0.84, "mean_phonon_energy_meV": 39, "huang_rhys_factor": 21.8, "classical_barrier_to_nonradiative_capture_eV": 0.3, "emission_peak_if_radiative_eV": 1.0, "emission_width_at_300_K_eV": 0.53}}, "ground_state": {"method": "r²SCAN+rVV10", "program": "our DFT code", "energy_above_hull_meV_per_atom": 38, "magnetic_order": "none"}, "notes_on_the_results": {"notes": ["Aligned by the mean electrostatic potential, HSE06's valence-band top lies 0.43 eV below r²SCAN+rVV10's, and its conduction-band bottom 0.10 eV above r²SCAN+rVV10's, whose gap is 2.45 eV with the supercell's settings. Unless it is said below, a deep level stays put while those edges move, so its depth changes by that edge's shift.", "The level (+1/0) isn't settled: at a charge of 0, its electron might trap itself in so polar a crystal, and no distortion that would trap it was calculated. It isn't known whether the defect can turn negative.", "At a charge of +3, it has 4 S at 2.17 to 2.34 Å. At a charge of +2, with one unpaired electron and 33% of the atoms' spin on one Al, it has 3 S at 2.19 Å. At a charge of +1, it has 3 S at 2.21 Å and 3 Al at 2.64 Å.", "These energies put the crystal 10 meV per atom above its competing phases of other formulas, which is within the functional's error, so it is taken as level with them, which narrows the chemical potentials' range or fixes them.", "At a charge of +2 the defect can capture an electron from the conduction-band bottom, which frees 1.85 eV. The atoms then move, by 2.5 amu^½ Å in mass-weighted distance, and give 0.84 eV to phonons, so the emission peaks at 1.00 eV. Of that relaxation, 0.15 eV is the correction for the cell's size, mostly for the ions' polarisation beyond it. The motion and its forces are only those within the cell. By the forces that set off that motion, the phonons' mean energy is 39 meV, and so the Huang–Rhys factor is 22. That makes the band 0.43 eV wide at half its height in the cold, and 0.53 eV at 300 K. The two states' parabolas cross 0.30 eV up, which is the classical barrier to capture without light. Any error in HSE06's gap passes into these energies. Stiff modes rule the phonons' mean energy, so the Huang–Rhys factor is a lower bound. In our tests in GaN, this method's emission peaks were 0.15 to 0.9 eV too low.", "These further numbers aren't settled. With a calculated band mass of 0.47 free-electron masses, a hydrogen-like model would bind the electron at a charge of 0 by roughly 0.11 eV.", "These numbers aren't settled, and are only for information. With the Fermi level at the valence-band top, the formation energy came out at 2.60 eV or less at a charge of 0. A bound isn't a run's energy, but that of the next charge with a weakly bound carrier added.", "With the Fermi level less than 0.80 eV above the valence-band top its energy is below zero, so it would form until it had pushed the Fermi level back.", "The size correction reaches 2.3 eV, so the energy at a charge of +3 is less sure. The charge +2 is stable by only 0.07 eV, which is within this method's error, so it may not be stable at all. Each charge's spin was chosen at a k-point that splits degenerate levels, and in PBEsol unless another came close there, so a higher one may be the true one. Only its likeliest places were calculated, so a lower one may have been missed. Only the nearest neighbours are listed, so longer bonds may be left out. HSE06 often makes so wide a gap too narrow, by a few tenths of an eV or, in the widest, by over 2 eV, so levels may lie further from one edge or both than is given, and one just inside the true gap may be missed. The edges' error also passes into the formation energies of charged states, and of those with a shallow or localised carrier.", "The remaining notes are on the crystal's structure and ground state.", "The crystal lies 38 meV per atom above another structure of this formula, a measured one (COD 1536643) in space group Pnma."], "on_the_method": {"known_error": "This sort of defect wasn't checked systematically, but donors' levels deeper than 0.1 eV were 0.4 eV from measured ones on average, and anion vacancies' 0.6 eV; formation energies were 0.5 eV off for Schottky and Frenkel pairs, nearly all in halides, and a like calculation of neutral oxygen vacancies was 0.8 eV off."}}, "run_times": {"this_property": ["Our DFT code, r²SCAN single point, 2 runs (7 atoms): 4 s (100 k-points) and 5 s (256 k-points) on 4 vCPUs (AMD EPYC).", "Our DFT code, r²SCAN single point with band energies, 2 runs (7 atoms, 100 k-points): 4 s (bands at 19 k-points) and 5 s (bands at 59 k-points) on 4 vCPUs (AMD EPYC).", "Our DFT code, HSE06 single point with band energies (7 atoms, 100 k-points, bands at 2 k-points): 28 s on 16 vCPUs (AMD EPYC).", "Our DFT code, r²SCAN single point with band energies (7 atoms, 128 k-points, bands at 4 k-points): 8 s on 4 vCPUs (AMD EPYC).", "Our DFT code, r²SCAN DFPT Γ-point phonons, permittivity and Born charges with their ground state (7 atoms, 121 k-points, further k-points of its own for the field's response): 15 s on 16 vCPUs (AMD EPYC).", "pydefect, finite-size charge corrections, 13 runs: 2 to 3 s each on 4 vCPUs (AMD EPYC), summing to 29 s.", "Its runs, timed or not, include those on the perfect crystal, and any on an element, but not those behind its hull of competing phases."]}}